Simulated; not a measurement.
{"formula": "BiP", "space_group": "C2/m", "property": "optical response and colour of a metal", "method": {"name": "r²SCAN+rVV10", "program": "dft", "known_error": "In our tests on 21 metals, its reflectance near 633 nm missed the measured one by 4 percentage points in the median, but by 19 to 28 in copper, TiN and AuAl₂, and in an earlier test by 38 in VN."}, "notes": ["The spectrum is that of independent particles, without local fields or spin–orbit coupling. The free electrons' damping isn't calculated, but taken as 0.1 eV. The transitions between bands are smeared by 0.1 eV, and their lifetimes, which would smooth peaks and dips, are left out.", "A reflectance is a flat surface's at normal incidence, and the colour is that of its mirror reflection in daylight. They and ε are means over polarisations. The film is free-standing and has that mean ε, and the sunlight is AM1.5G. The sphere is far smaller than the wavelength, and a value for a range is a mean over photon energy. The dip is the lowest clear local minimum from 390 to 750 nm, and its place is only rough.", "The lowest plasmon is taken as the first energy at which ε₁ rises through zero with an ε₂ under 2, or under 5 if that zero is sharp. The strongest peak of energy loss can lie far higher. Over 8 eV ε₁ often grazes zero, so the plasmon can be many eV wide, and another zero could have counted. Its energy hasn't been tested against measurement."], "caution": "Some of these results are doubtful; see the notes after them.", "values": {"unscreened_plasma_energy_of_free_electrons_eV": 4.55, "least_unscreened_plasma_energy_over_polarisations_eV": 0.75, "polarisation_of_plasmon_and_onset": "in the direction in which the crystal conducts best", "lowest_plasmon_eV": 15.7, "interband_onset_eV": null, "reflectance_percent": {"450 nm": 50, "550 nm": 53, "633 nm": 55, "650 nm": 55}, "permittivity_at_633_nm": {"ε1": 8.5, "ε2": 19}, "dip_in_reflectance": {"wavelength_nm": 400, "reflectance_percent": 48}, "interband_ε2": {"0.5 eV": 5.7, "0.75 eV": 13, "1 eV": 15, "1.25 eV": 14, "1.5 eV": 15, "2 eV": 19, "3 eV": 15, "5 eV": 8.1}, "colour_CIELAB": {"L*": 78, "a*": 1, "b*": 3, "C*": 3}, "sunlight_absorbed_by_an_opaque_piece_percent": 44, "daylight_through_a_10_nm_film_percent": 23, "width_of_hyperbolic_range_eV": 1.3, "absorption_of_a_small_sphere_in_water_um2_per_um3": {"400 to 700 nm": 15, "700 to 1350 nm": 3.4}, "mean_interband_ε2_from_800_to_2500_nm": 13}, "structure": {"cell": {"a": 11.982, "b": 3.263, "c": 5.837, "beta": 108.3}, "sites": [["Bi", "4i", 0.0752, 1, 0.2636], ["P", "4i", 0.2731, 1, 0.1345]], "relaxed_in": "r²SCAN+rVV10", "starting_structure": "a calculated one from the Alexandria database"}, "ground_state": {"method": "r²SCAN+rVV10", "program": "dft", "energy_above_hull_meV_per_atom": 53, "magnetic_order": "none"}, "notes_on_the_results": {"notes": ["The free electrons' plasma energy is 4.55 eV (7.8 along b, 1.1 at 33° from a and 0.8 at 51° from c). The plasmon is given for light polarised in the direction in which the crystal conducts best. That polarisation's ε₁ first rises through zero at 3.31 eV, but with an ε₂ of 8.3 that is too damped to count as a plasmon. The lowest zero that is sharp, or has little loss, is the plasmon at 15.70 eV.", "Up to 8 eV, the mean ε₂ of the transitions between bands has a local peak of 20 at 2.2 eV. For light polarised in the direction in which the crystal conducts best, the ε₂ of the transitions between bands is already over 1 at 0.3 eV, the lowest energy that is looked at, so no onset is given. A clear window, in which it stays under 1 just above the plasmon, is looked for only where the plasmon lies under 5 eV.", "At 633 nm, by axis, ε is −7.8 + 11i along b, 8.5 + 24i at 23° from a and 25 + 21i at 41° from c. Depending on the polarisation, the reflectance runs from 50 to 62%, a contrast of 12 points.", "The absorption of a small sphere of it in water has no strong, clear peak between 0.5 and 5 eV, but rises to 64 μm² per μm³ by 5 eV. The sphere's plasmon needs ε₁ near −3.5 and a small ε₂.", "From 0.3 eV, the lowest energy that is looked at, to 1.60 eV the crystal is hyperbolic: ε₁ is negative for one polarisation and positive for another, and in both larger in size than ε₂. The loss matters least at 0.53 eV, where ε is −188 + 42i along b and 24 + 5.3i at 33° from c. Its upper end is set by the negative ε₁, and just beyond it ε is −13 + 13i along b.", "Local fields would change ε most for light polarised perpendicular to its layers. Its free electrons move almost only along one direction. Such a metal often opens a gap by a Peierls distortion, which needs a larger cell or less symmetry than the relaxation allows.", "The remaining notes are on the crystal's structure and ground state.", "The crystal's relaxation began in space group P-1 with 4 atoms in the primitive cell, and ended within 0.03 Å of the higher symmetry of space group C2/m.", "Spin–orbit coupling takes the ground state's density of states at the Fermi level from 0.13 to 0.17 per eV per atom."]}, "run_times": {"this_property": ["r²SCAN+rVV10 single point with independent-particle optics (4 atoms, 528 k-points, 264-point k-mesh for the optics, 52 bands, k·p interpolation between the k-points): 51 s on 16 vCPUs (Intel Xeon)."]}}